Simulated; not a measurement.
{"film": "amorphous Ga–Zn oxide (Ga:Zn = 1:5)", "defect": "one added H", "method": "Plane-wave PAW DFT in VASP 6.6.1, with the potentials In_d, Ga_d_GW, Zn, O and H, at 450 eV, in a periodic amorphous cell of about 72 metal atoms, made self-consistent at the one k-point (¼, ¼, ¼). Each run begins with a rough one in PBEsol, which in a charged cell gives a BRMIX warning, as it starts from neutral atoms. Every run is a single point at a structure that r²SCAN relaxed in our DFT code, in a cell that a learned potential had quenched. A defect's structure is a minimum from a search about one site. It needn't be the lowest there, nor its charge the stable one. The cell has one defect for about 100 O, and a uniform background cancels any charge. Its O are matched to the perfect film's by the least movement, which also names any vacant site, and a distance from the defect is from the nearest of that site and its H. r²SCAN and LAK are meta-GGAs, and HSE06 is a screened hybrid. A shift is a core electron's binding energy, as XPS sees it, less its element's mean in the perfect cell. An initial-state shift has no hole, and is that of the depth of r²SCAN's 1s level, for the metals too. A shift with the hole comes from the cost in total energy of taking an electron from one atom's O 1s, In 3d, Ga 2p or Zn 2p shell and out of the cell, while the valence electrons relax, without spin, and the atoms and the other core electrons are held. That cost less the 1s level's depth is set against its mean over eight O, or two atoms of that metal, drawn at random from the perfect cell, and the difference is added to the initial-state shift. A defect's cell is aligned with the perfect one on the levels of the half of the atoms that lie furthest from the defect. The atoms described are any hydroxyl's O, the nearest metal to any H on metal and, where electrons are trapped, the nearby metal or pair of metals whose spheres gain most s electrons in r²SCAN. Beside an H, those must also match the metals that hold the electrons in our DFT code. If that leaves no O or no metal, the most changed one is added, which is that within 4 Å whose 1s level the defect moves most, up or down. In, Ga and Zn count as bonded to O within 2.65, 2.35 and 2.5 Å, and to H within 2.45, 2.2 and 2.25, and H to O within 1.3.", "film's_making": "The film is modelled by 7 cubic, periodic and stoichiometric cells of 150 atoms, with no surface and no hydrogen of their own. A learned potential cooled each from a melt, at 30 K/ps from 1,900 to 700 K, at no pressure. Most compositions were cooled more slowly, but those like this one then tend to crystallise. 1 more of this film's cells was dropped for beginning to crystallise. r²SCAN relaxed the cells to zero pressure, though a cube keeps a shear stress of about 1 GPa, and aged them: it put a vacancy (neutral, and +2) or a proton at each O, or a hydride beside each metal atom, relaxed, undid that and relaxed again, and kept any form that was over 0.04 eV lower with no O–O or metal–metal bond. A wider search can still find lower ones. A sputtered or ALD film isn't made so, and its structure may differ.", "known_errors": "An initial-state shift can have the wrong sign beside a defect: in our first 450 or so defects, r²SCAN's hole added 0.4 to 1.0 eV at a hydroxyl, and took 0.3 to 1.0 eV from a metal with trapped electrons, 0.2 ± 0.1 from a hydride's metal and 0.1 ± 0.2 from an O beside a vacancy. Beside a charged defect that was alone, with no free carriers, the shifts would be roughly 0.2 eV higher for each positive charge and lower for each negative one, which can be 100% of them, and that isn't added. The few drawn atoms leave the zero of the shifts with a hole unsure by about 0.04 eV, or 8% of a shift of 0.5 eV. In five defects' cells, a cutoff of 600 eV or four k-points moved r²SCAN's shifts by at most 0.01 eV, or 2% of their mean size. Between gases, such shifts were within about 5% of those of PySCF with all electrons, though each metal had only two or three gases. No larger cell was tried, and no second code has repeated a film.", "lab_check": "Against hydroxyls' measured O 1s shifts in eight crystalline hydroxides and oxyhydroxides, r²SCAN's were 14% (0.16 eV) off on average, mostly too small, which passes our bar of 25%. LAK's and HSE06's were 12% off. In amorphous InGaZnO₄, ZnGa₂O₄ and ZnAl₂O₄, seven separations of O 1s from a metal's line, less the same in that metal's own oxide, were 92% (0.23 eV) off in r²SCAN, which misses that bar, though the sources themselves scatter by 0.1 to 0.3 eV. The shifts of metal–metal bonds in GaSe and InSe had the right sign and were 33% too small, but are too few for a test. No shift at a vacancy or a hydride was checked.", "series": "XPS shifts: added H atoms in amorphous Ga–Zn oxide (Ga:Zn = 1:5)", "cell": {"name": "cell 4, site 96", "atoms_with_no_defect": "Ga12 Zn60 O78", "side_Å": 12.46, "film's_density_g/cm³": 5.27}, "charge": "−1", "hydrogen_is": "a hydroxyl", "atoms_within_4_Å_of_the_defect_or_described_below,_by_their_numbers_in_this_cell,_xyz_in_Å": "H 150: 0.00 0.00 0.00; O 116: -0.40 0.69 -0.58; O 123: 1.12 -1.14 1.39; Ga 5: -1.13 2.02 0.50; O 118: -1.49 -1.88 -0.38; Zn 14: -2.12 -0.23 -1.20; O 110: 1.18 -1.91 -1.65; Zn 15: 2.16 -0.16 -1.79; O 121: 2.73 0.97 -0.20; O 96: -2.06 1.19 1.88; Zn 61: 1.78 -2.46 0.20; Zn 63: 2.66 -0.06 1.59; O 144: 0.28 2.79 1.43; Zn 35: 1.83 2.69 0.15; Ga 2: -0.35 -3.01 -1.39; Zn 16: -1.84 -0.50 3.04; Zn 20: 0.64 1.73 3.20; O 126: -3.72 0.29 -0.23; O 79: -2.06 0.08 -3.14; Zn 43: 1.02 -1.66 3.26; O 97: -0.03 -0.07 3.81; O 147: -1.97 3.21 -0.68; Ga 8: -2.38 -2.89 0.87; O 142: 1.62 1.00 -3.34; Zn 64: -0.25 0.62 -3.86", "about_this_form": ["Its H is bonded as at charge +1, and metals nearby trap the two further electrons. Except in Ga-rich films with no In, such forms nearly always lie over their site's form at +1 in HSE06, even with the Fermi level at the conduction edge.", "The film doesn't go back once this defect is undone, so its changes include a lasting rearrangement."], "atoms": [{"line": "O 1s of atom 116", "is": "a hydroxyl's O", "neighbours_(and_how_many_O_each_metal_has)": "Ga at 1.86 Å (4 O), Zn at 2.05 Å (4 O); H at 0.983 Å", "from_the_defect_Å": 0.98, "in_the_perfect_film": "Ga at 1.84 Å (4 O), Ga at 1.85 Å (4 O), Zn at 2.08 Å (4 O)", "moved_from_there_Å": 0.16, "initial-state_shift_in_r²SCAN_eV": 0.64, "of_which_the_change_from_the_perfect_film_eV": 0.51, "shift_with_the_hole_eV": {"r²SCAN": 1.44, "LAK": 1.57, "HSE06": 1.5}}, {"line": "Ga 2p of atom 2", "is": "a metal with a share of the trapped electrons", "neighbours": "O at 1.89, 1.90 and 2.06 Å; nearest metal Zn at 2.42 Å", "from_the_defect_Å": 3.33, "in_the_perfect_film": "O at 1.83, 1.84, 1.85 and 1.87 Å; nearest metal Zn at 2.66 Å", "moved_from_there_Å": 2.47, "s_electrons_gained_in_r²SCAN": 0.14, "initial-state_shift_in_r²SCAN_eV": 0.13, "of_which_the_change_from_the_perfect_film_eV": 0.11, "shift_with_the_hole_eV": {"r²SCAN": -0.41, "LAK": -0.42, "HSE06": -0.47}}], "other_atoms_within_4_Å": {"columns": "the atom (and its neighbours), its distance from the defect in Å, its initial-state shift in r²SCAN, and the change in that from the perfect film, in eV", "rows": ["O 123 (Zn3, was GaZn3) 2.12 -0.74 -1.11", "Ga 5 (4 O) 2.37 0.30 0.11", "O 118 (Ga2Zn) 2.43 -0.20 -0.21", "Zn 14 (4 O) 2.45 -0.02 -0.16", "O 110 (GaZn2) 2.79 -0.24 0.01", "Zn 15 (4 O) 2.80 -0.14 0.21", "O 121 (Zn4) 2.90 -0.05 -0.06", "O 96 (Ga2Zn) 3.04 0.05 0.02", "Zn 61 (4 O) 3.04 -0.07 -0.39", "Zn 63 (4 O) 3.10 -0.38 -0.31", "O 144 (GaZn3) 3.14 0.51 -0.05", "Zn 35 (4 O) 3.26 0.01 0.03", "Zn 16 (4 O) 3.59 -0.11 -0.03", "Zn 20 (4 O) 3.69 -0.15 -0.04", "O 126 (GaZn2) 3.74 -0.20 -0.02", "O 79 (Zn4) 3.75 0.23 0.05", "Zn 43 (4 O) 3.79 -0.16 -0.35", "O 97 (Zn4) 3.81 -0.18 -0.14", "O 147 (GaZn3) 3.83 0.32 0.07", "Ga 8 (4 O) 3.84 -0.08 -0.01", "O 142 (Zn4) 3.84 0.20 -0.06", "Zn 64 (4 O) 3.92 0.26 -0.03"]}, "initial-state_shifts_in_r²SCAN_of_the_cell's_77_O_other_than_a_hydroxyl's": {"mean_change_from_the_perfect_film_of_the_11_within_4_Å_eV": -0.14, "greatest_eV": {"here": 1.08, "at_the_same_sites_in_the_perfect_film": 0.91}, "number_over_+0.8_eV": {"here": 2, "at_the_same_sites_in_the_perfect_film": 1}}, "rough_addition_to_the_shifts_beside_the_defect_if_it_were_alone,_with_no_background_or_free_carriers,_as_a_point_charge_in_the_film's_calculated_static_permittivity_eV": -0.25, "mean_seconds_for_one_hole_on_16_vCPUs,_with_the_last_two_starting_from_r²SCAN's_orbitals": {"the start in PBEsol": 222, "r²SCAN": 276, "LAK": 349, "HSE06": 2589}, "run_times": ["r²SCAN ground state, with core levels and field gradients, in VASP, 2 runs (150 to 151 atoms): 282 to 489 s each on 16 vCPUs (AMD EPYC).", "single points with a core hole in r²SCAN, then LAK, then HSE06, in VASP, 2 runs (151 atoms): 2,777 to 4,097 s each on 16 vCPUs (AMD EPYC, Intel Xeon).", "LAK ground state, with core levels and field gradients, in VASP (151 atoms): 615 s on 16 vCPUs (AMD EPYC).", "HSE06 ground state, with core levels and field gradients, in VASP (151 atoms): 1,991 s on 16 vCPUs (Intel Xeon)."]}